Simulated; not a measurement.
{"formula": "LiSr2ReO6", "space_group": "I4/m", "property": "lattice thermal conductivity", "of": {"temperature_K": 600}, "method": {"name": "the phonons' Boltzmann equation with three-phonon, four-phonon and isotope scattering, and wave-like tunnelling between branches, on forces from r²SCAN", "program": "The DFT code, phono3py 4.13 and FourPhonon 1.3, with our own scripts for the force constants", "known_error": "In our tests near 300 K, some in PBEsol, crystals that were too anharmonic for this method or had imaginary modes came out at 0.3 to 4 times the measured value."}, "notes": ["The crystal is taken as perfectly ordered, and any mixing of its elements on one kind of site, as in a solid solution, would usually lower the conductivity, and greatly if their masses differ widely.", "An element's sites are numbered in the order in which the structure lists them.", "Wavevectors q are in the reciprocal axes of the conventional cell.", "The values leave out spin–orbit coupling.", "The remaining notes are on the crystal's structure and ground state.", "The gap in r²SCAN is typically 20 to 30% too narrow, by our tests."], "caution": "Some of these results are doubtful; see the notes after them.", "structure": {"cell": {"a": 5.527, "c": 7.969}, "sites": [["Li", "2a", 0, 0, 0], ["Sr", "4d", 0, 0.5, 0.25], ["Re", "2b", 0, 0, 0.5], ["O", "4e", 0, 0, 0.2643], ["O", "8h", 0.2245, 0.3033, 0]], "relaxed_in": "r²SCAN", "starting_structure": "a calculated one from the Materials Project"}, "values": {"conductivity_W_per_m_K": null}, "ground_state": {"method": "r²SCAN", "program": "dft", "energy_above_hull_meV_per_atom": 0, "magnetic_order": "none"}, "notes_on_the_results": {"notes": ["The conductivity isn't settled, since at 600 K the calculated widths of its phonons are on average 17.4% of their frequencies, counting none as over 100%, and we trust this perturbation theory only up to 8%. Without four-phonon scattering, whose calculated rates are unsure once they are so high, the mean width would be 10.4%. The fitted force constants give no imaginary phonon.", "The solution itself came to 1.12 W/(m K), as a mean over directions. That and the figures below may be far off, and count as no values. In our tests, crystals that were too anharmonic mostly came out at 0.4 to 0.9 times their measured conductivities, but CuI at 4 times. The force constants were fitted to the forces in 128 randomly displaced supercells, with Born charges found by perturbation theory with r²SCAN.", "By direction, the solution came to 1.07 W/(m K) in the plane of a and b, and 1.21 along c.", "The heat capacity is 3.17 MJ/(m³ K). In displacements as large as classical thermal motion's, the cubic forces are 22% of the harmonic ones. The strongest bonds set that figure, which says little of a loosely held atom. Over all the modes, most of which carry little heat, the phonons' widths are on average 17.4% of their frequencies, and would be 10.4% without four-phonon scattering. Four-phonon collisions make 34% of the scattering of those that carry the heat.", "Half of the heat is carried by phonons below 89 cm⁻¹, and nine tenths below 453, in a spectrum that reaches 834 and whose widest gap runs from 501 to 600. Half is carried by free paths of over 0.45 nm, in modes that hold 7.2% of the heat capacity. Half is carried by phonons that are faster than 2.0 km/s, and half by those that live longer than 0.32 ps. These medians follow whichever modes still carry the heat, so more scattering can raise them.", "By frequency, in steps of 100 cm⁻¹ from zero, the shares of the heat are 53, 15, 5, 11, 9, 0 and 5%, with 1% above 700. By branch, counted from the lowest at each wavevector, the first 6 carry 15, 19, 16, 3, 3 and 3%, and the other 24 together 42%.", "These are the 8 modes with the largest shares of the heat on this mesh of 810 wavevectors, each with its number of equivalent wavevectors, its frequency, speed and lifetime, and their joint share: branch 3 at q = (1/9, 0, 0), ×4, 36 cm⁻¹, 5.1 km/s, 2.2 ps, 3.7%; branch 3 at q = (1/9, 1/9, 0), ×4, 46 cm⁻¹, 4.7 km/s, 2.0 ps, 2.5%; branch 3 at q = (0, 0, 1/5), ×2, 41 cm⁻¹, 4.6 km/s, 2.4 ps, 2.2%; branch 1 at q = (1/9, 0, 0), ×4, 17 cm⁻¹, 2.5 km/s, 5.5 ps, 2.1%; branch 2 at q = (1/9, 0, 1/5), ×8, 28 cm⁻¹, 2.6 km/s, 2.0 ps, 1.8%; branch 2 at q = (1/9, 1/9, 0), ×4, 30 cm⁻¹, 3.0 km/s, 3.2 ps, 1.6%; branch 3 at q = (1/9, 0, 1/5), ×8, 52 cm⁻¹, 4.4 km/s, 0.64 ps, 1.6%; branch 2 at q = (1/9, 1/9, 1/5), ×8, 37 cm⁻¹, 2.9 km/s, 1.5 ps, 1.4%. The modes nearest Γ also stand for the longer waves that the mesh misses, so their shares, and those of the lowest frequencies, depend on the mesh. The four-phonon rates are sampled at random, so the lifetime and share of a mode that is scattered mostly that way can be far off.", "It would be 25% higher without four-phonon scattering, the same with one isotope of each element, and 1% lower by relaxation times, which treat every collision as resisting the flow. Tunnelling between modes gives 61% of it, or 0.68 W/(m K), which is left out of the shares of the heat above. Our own correction for the longest sound waves, which phono3py's mesh samples poorly, gives 3% of the conductivity. In grains of 100 nm, whose walls scatter every phonon, it is 1.11 W/(m K), or 99% as much. That includes 0.68 W/(m K) of tunnelling, which was calculated again with the walls' scattering added to the modes' widths. Of the heat in those grains, tunnelling aside, half is carried below 93 cm⁻¹ and nine tenths below 456, and the lowest three branches carry 48%. With tunnelling, the conductivity within such a grain is 1.06 W/(m K) along a, 1.06 along b and 1.20 along c. Tunnelling isn't calculated again for the mean values without four-phonon scattering and with one isotope of each element, but is held at 0.68 W/(m K).", "By the fitted force constants, the lowest optical mode at Γ is 57 cm⁻¹, with 91% of its kinetic energy on O (49% on O1 and 42% on O2); and the lowest mode of the waves that double the cell, at q = (1/2, 1/2, 0), is 41 cm⁻¹, with 66% of its kinetic energy on O (34% on O1 and 33% on O2) and 34% on Sr. A mode can be low because its atoms are heavy, so these shares needn't show which atom is held most loosely.", "At 600 K its phonons are strongly damped. Heat then also shifts their frequencies, which is left out, and can change the value by a third or more.", "A separate calculation of its harmonic spectrum, by frozen waves, found no imaginary mode at its own wavevectors."]}, "run_times": {"this_property": ["Drawing of randomly displaced supercells: 2 s on 4 vCPUs (AMD EPYC).", "r²SCAN single point, 130 runs: from 10 s (30 atoms, 9 k-points) to 32 s (50 atoms, 9 k-points) on 4 vCPUs (AMD EPYC), summing to 47 min.", "r²SCAN single point, 2 runs (50 atoms, 12 k-points): 13 to 23 s each on 16 vCPUs (AMD EPYC).", "r²SCAN DFPT permittivity and Born charges with their ground state (10 atoms, 5×5×5 k-mesh, further k-points of its own for the field's response): 14 s on 16 vCPUs (AMD EPYC).", "phono3py and FourPhonon, phonon Boltzmann transport with three-phonon scattering and randomly sampled four-phonon processes, after a fit of force constants to given forces (10 atoms, 810 three-phonon q-points): 3.0 min on 16 vCPUs (Intel Xeon).", "Together these used 4.2 vCPU-hours."]}}